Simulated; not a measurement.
{"formula": "C12H6N4", "space_group": "P2_1/c", "property": "band gap", "method": {"name": "HSE06, without phonons or spin–orbit coupling, but for the values that name the coupling", "program": "dft", "known_error": "In our tests on crystals of molecules or rare-gas atoms, HSE06's gap was 2 to 4.6 eV narrower than our G₀W₀'s and 3.8 narrower than one measured band gap, though 0.3 above one edge of absorption."}, "notes": ["HSE06's band edges were sought on its k-mesh, at points where the ground state's bands lie at or near their edges, and where its own levels pointed to a narrower gap. So a place that symmetry doesn't fix is usually taken from those bands, and is only rough.", "Coordinates of k are in the reciprocal axes of the conventional cell."], "structure": {"cell": {"a": 3.654, "b": 9.937, "c": 12.688, "beta": 92.35}, "sites": [["C", "4e", 0.0287, 0.0584, 0.465], ["C", "4e", 0.0091, 0.7047, 0.5715], ["C", "4e", 0.059, 0.6888, 0.0032], ["C", "4e", 0.1312, 0.2303, 0.8305], ["C", "4e", 0.2161, 0.1365, 0.307], ["C", "4e", 0.3746, 0.1049, 0.2085], ["H", "4e", 0.0804, 0.6035, 0.5486], ["H", "4e", 0.1754, 0.1508, 0.7739], ["H", "4e", 0.169, 0.7049, 0.9265], ["N", "4e", 0.1661, 0.032, 0.3712], ["N", "4e", 0.5107, 0.0806, 0.13]], "relaxed_in": "r²SCAN+rVV10", "starting_structure": "a measured one from the Crystallography Open Database"}, "values": {"band_gap_eV": 4.14, "gap_type": "indirect", "valence_top_at": "Γ", "conduction_bottom_at": "zone-boundary point k = (0.5, 0.5, 0)", "least_direct_gap_eV": 4.27, "least_direct_gap_at": "near k = (0, 0.26, 0)", "band_gap_with_spin_orbit_eV": 4.14}, "ground_state": {"method": "r²SCAN+rVV10", "program": "dft", "energy_above_hull_meV_per_atom": 298, "band_gap_eV": 3.41, "magnetic_order": "none"}, "notes_on_the_results": {"notes": ["Spin–orbit coupling doesn't change the gap in r²SCAN on this structure, and so is taken not to change HSE06's.", "The remaining notes are on the crystal's structure and ground state.", "Its volume ends 7% smaller than in the measured structure from which it began. The calculation leaves out thermal and zero-point expansion."]}, "run_times": {"this_property": ["HSE06 single point with band energies (44 atoms, 12 k-points, bands at 8 k-points): 47 s on 16 vCPUs (Intel Xeon).", "r²SCAN single point (44 atoms, 24 k-points): 19 s on 4 vCPUs (Intel Xeon).", "r²SCAN single point (44 atoms, 80 k-points): 13 s on 16 vCPUs (Intel Xeon).", "r²SCAN single point with band energies, 3 runs (44 atoms, 24 k-points): from 11 s (bands at 20 k-points) to 23 s (bands at 30 k-points) on 16 vCPUs (Intel Xeon), summing to 52 s.", "r²SCAN+SOC single point with band energies (44 atoms, 24 k-points, with a search for the band edges over many further k-points): 23 s on 16 vCPUs (Intel Xeon).", "Together these used 37 vCPU-minutes.", "Of these, the runs added for a study of the band edges with spin–orbit coupling (methods run: r²SCAN, r²SCAN+SOC) used 25 vCPU-minutes.", "A calculation may also rest on runs that weren't added for it."]}}